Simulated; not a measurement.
{"formula": "ScZr2Au", "space_group": "P4mm", "property": "Bader charges", "method": {"name": "r²SCAN, with Bader's analysis of the density", "program": "our DFT code", "known_error": "In our tests on over 100 crystals, our DFT code's and VASP's mean charges of an element differed by 0.01 e in the median, and by about 0.3 e at most, in perchlorates, where our DFT code's match a calculation with all the electrons."}, "notes": ["Sites are numbered by element in the order of the structure's list, and are given only where an element's atoms differ by 0.05 e or more.", "A Bader charge is not an oxidation state: in a salt it's usually smaller, and in an alloy it also counts how the atoms share the space.", "Our own script averages the atoms' charges, and gives any maximum of the density on a bond between two like atoms of a non-metal or metalloid to those atoms.", "Electrons between the atoms, as in an electride, count as an atom's unless the density has a maximum there.", "The values leave out spin–orbit coupling."], "caution": "The crystal's structure or ground state is in some doubt; see the notes after the results.", "structure": {"cell": {"a": 3.257, "c": 8.173}, "sites": [["Sc", "1a", 0, 0, 0], ["Zr", "1a", 0, 0, 0.4524], ["Zr", "1b", 0.5, 0.5, 0.7167], ["Au", "1b", 0.5, 0.5, 0.2146]], "relaxed_in": "r²SCAN", "starting_structure": "a calculated one from the Alexandria database"}, "values": {"mean_charges_e": {"Sc": 1.31, "Zr": 0.16, "Au": -1.64}, "charges_of_unlike_sites_e": {"Zr1": 0.52, "Zr2": -0.2}, "mean_basin_volumes_Å3": {"Sc": 13.1, "Zr": 23.2, "Au": 27.1}}, "ground_state": {"method": "r²SCAN", "program": "our DFT code", "energy_above_hull_meV_per_atom": 93, "magnetic_order": "ferromagnetic", "kind_of_order_is_decided_in_this_method": false}, "notes_on_the_results": {"notes": ["The remaining notes are on the crystal's structure and ground state.", "The magnetic order is undecided, since the lowest states are too close to rank with confidence. DFT often gives a metal weak moments that the real one lacks, so this one's may not be real."]}, "run_times": {"this_property": ["Our DFT code, r²SCAN single point with Bader charges (4 atoms, 2,400 k-points, spin-polarised): 99 s on 4 vCPUs (AMD EPYC)."]}}